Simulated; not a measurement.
{"material": "amorphous SiO₂/largely crystalline HfO₂ with an oxide layer of 50% Dy and 50% Po", "family": "dipole layers between amorphous silica and largely crystalline hafnia", "design": {"dopant": "Dy", "codopant": "Po", "share": 50}, "added_cations_1e14_per_cm2": {"Dy": 3.63, "Po": 3.63}, "method": "Learned potentials made this structure. NEP89 quenched the two films, and PET-MAD relaxed them, and then, with every mass set to 25 u, melted the middle of the stack at 5000 K, held it at 3200 K for 4.5 ps, cooled it to 1400 K in 9 ps and then to 100 K, and relaxed it. r²SCAN in our DFT code at 500 eV (PAW, Γ point, dipole correction) then relaxed it for up to 12 steps, towards 0.12 eV/Å. Atoms tagged 0 stayed where the potentials put them, and those tagged 2 moved as one body. The undoped stacks' and crystalline oxides' values were calculated beforehand in our DFT code, with the same PAW files. A threshold shift is the vacuum step of a blank, which is the same stack with a layer of HfO₂, less this stack's. The learned potential is poor for open 4f shells, so it melted Y in place of Dy, and only the DFT relaxation tells the two apart. There Dy is trivalent, with its 4f electrons held in the core, so their levels are left out of the gap.", "check_against_measurements": "This method missed its check: for six elements, differences between mean shifts were 0.32 V off, where 0.25 was allowed and predicting no change gives 0.44. That supports a large change's direction, and not its size. The other quantities are unchecked. Measured with Dy alone, in other stacks: about −0.25 V from a 1 nm cap, of which an unknown share reached the interface (Van Elshocht et al., Journal of Vacuum Science and Technology B 27, 209, 2009). No measured shift was compared for Po.", "limits": "There is no silicon channel, gate metal or fixed charge, and the layer was put at the interface by hand. The potentials have no explicit long-range electrostatics. PET-MAD's energies favour large dipoles more than r²SCAN's do, so it probably exaggerates differences between layers. The slab's free faces can set its gap. The melt's height is fixed by an assumed volume for each oxide, which the added thickness mostly repeats.", "note": "This is one small glass. Its step scatters from glass to glass by 0.6 to 1.2 V, depending on the layer, so only the mean of many is a prediction. A state's shares are as our DFT code divides it among the atoms, and another division would give other shares.", "caution": "Some of these results are doubtful; see the notes after them.", "zero_of_the_shifts": "The blank only adds HfO₂ to HfO₂, which should shift nothing, yet its vacuum step lies 0.26 ± 0.05 V from that of the stack with no layer, for an unknown cause. So the zero of these shifts is unsure by about that much, and those from the blank were mostly more negative than the measured ones.", "threshold_shift_of_all_cells_V": {"mean": -0.681, "standard_error": 0.073, "cells": 126, "mean_from_the_stack_with_no_layer": -0.402}, "r2SCAN": {"vacuum_step_hafnia_less_silica_eV": -1.29, "slab_gap_eV": 2.667, "highest_filled_state_shares": {"Si": 0.0, "O": 0.87, "Hf": 0.04, "Po": 0.09, "Dy": 0.0}, "lowest_empty_state_shares": {"Si": 0.0, "O": 0.43, "Hf": 0.05, "Po": 0.52, "Dy": 0.0}, "threshold_shift_V": -0.115, "largest_force_left_eV_per_angstrom": 0.266, "dopants": {"Dy": {"effective_coordination_number": 5.26, "oxygen_bond_angstrom": 2.253, "share_of_its_oxygens_on_Si": 0.59, "share_of_its_oxygens_on_Hf": 0.41}, "Po": {"effective_coordination_number": 3.45, "oxygen_bond_angstrom": 2.061, "share_of_its_oxygens_on_Si": 0.15, "share_of_its_oxygens_on_Hf": 0.62}}, "Si_O_Si_bridges": 41, "oxygens_on_one_Si": 14, "O_O_bonds": 0}, "structure_from_the_learned_potentials": {"cell_angstrom": [10.5, 10.5, 29.0], "elements": "Si O Si O O Si Si O Si O O O O Si O Si O O O O Si O Si O O Si Si Si O O O O Si O O Si O O O Si O O O Si O Si O O O O O O O Si Si O O O O O O O Si Si Si O Si O O Si O O O Hf O O O Hf Hf O Hf O O O O O O O O O O Hf O O O Hf O O O Hf O O O O O Hf O O O Hf O Hf O Hf Hf O Hf O O O O O Hf Hf O Hf Hf O O O Hf O Hf Hf O O Hf O O O Hf O Hf Hf Po O Dy O O O Po O O O Dy O O Dy O Dy O Po Po O O O", "tags": "0000110001101111111110100001111010101101010011010100110011100000000011001221112122121221222111111121221122212212212212111222111122122112212221111111111111111111111111", "positions_angstrom": [[4.75, 7.036, 8.511], [2.42, 5.132, 5.765], [0.911, 1.338, 6.03], [9.968, 1.146, 5.261], [9.998, 7.845, 16.097], [7.237, 5.515, 9.197], [4.015, 5.354, 6.142], [6.361, 6.863, 8.721], [9.177, 10.267, 5.694], [10.072, 7.585, 9.467], [4.552, 1.5, 14.119], [8.077, 5.046, 7.863], [3.723, 3.68, 12.804], [3.57, 1.009, 10.42], [6.92, 1.049, 9.68], [2.562, 7.208, 13.341], [2.294, 4.391, 10.612], [9.02, 4.499, 13.059], [7.856, 0.517, 12.284], [1.904, 8.874, 9.482], [1.511, 4.825, 9.225], [4.184, 5.686, 7.751], [3.082, 8.548, 10.551], [8.884, 2.545, 7.975], [4.571, 6.675, 5.354], [6.017, 2.934, 6.117], [1.333, 4.062, 6.358], [4.823, 2.526, 12.868], [2.553, 8.02, 11.961], [6.618, 4.231, 9.919], [3.695, 9.981, 10.962], [9.097, 10.41, 7.334], [10.028, 3.24, 12.94], [2.568, 8.235, 5.373], [1.988, 1.49, 10.521], [8.727, 3.839, 7.002], [0.408, 0.201, 12.234], [4.297, 1.021, 8.988], [7.56, 3.459, 5.913], [9.81, 6.257, 10.405], [10.188, 4.301, 6.365], [0.135, 0.16, 15.822], [1.618, 2.688, 5.524], [0.97, 7.788, 8.726], [1.817, 6.381, 8.829], [0.416, 1.182, 10.998], [4.386, 8.223, 7.45], [9.913, 2.516, 11.428], [6.209, 0.022, 7.369], [9.96, 0.712, 9.744], [0.701, 8.116, 7.191], [10.209, 9.089, 5.173], [10.428, 4.912, 9.639], [2.35, 4.296, 12.254], [6.171, 10.5, 5.739], [0.667, 1.459, 7.629], [8.198, 6.168, 10.364], [4.608, 1.771, 11.43], [4.146, 7.488, 9.943], [5.818, 1.536, 5.278], [7.659, 10.104, 5.163], [1.819, 3.884, 7.88], [4.148, 8.184, 5.828], [5.887, 1.155, 8.479], [1.2, 8.951, 5.887], [4.926, 4.071, 5.725], [9.696, 1.158, 8.219], [5.078, 9.391, 5.238], [5.903, 8.834, 12.533], [6.808, 9.37, 16.288], [1.77, 10.483, 5.899], [5.759, 2.565, 7.688], [5.344, 9.464, 15.534], [4.308, 2.434, 23.412], [0.308, 9.438, 21.824], [1.67, 6.075, 18.242], [8.772, 5.552, 15.579], [5.864, 9.35, 19.651], [6.974, 7.684, 22.309], [9.388, 10.428, 18.594], [4.31, 5.933, 23.411], [3.165, 0.685, 23.834], [6.97, 5.685, 17.98], [5.607, 7.683, 23.782], [0.453, 2.197, 17.447], [0.31, 5.936, 21.824], [5.558, 9.437, 21.826], [9.636, 7.631, 19.009], [0.355, 4.184, 23.779], [8.084, 2.434, 22.021], [8.086, 5.934, 22.019], [2.851, 7.742, 18.434], [4.218, 4.54, 19.726], [1.449, 9.228, 18.026], [5.804, 5.254, 15.11], [8.668, 6.705, 17.17], [2.665, 2.435, 18.588], [1.24, 0.604, 20.188], [8.414, 4.184, 23.832], [0.206, 6.042, 19.677], [5.555, 2.435, 21.825], [3.166, 7.685, 23.833], [6.351, 3.039, 12.94], [1.502, 7.708, 20.181], [0.305, 2.433, 21.821], [9.559, 2.433, 23.408], [3.163, 4.185, 23.837], [6.989, 7.72, 16.14], [5.605, 4.183, 23.781], [9.562, 9.433, 23.412], [6.583, 0.703, 20.222], [9.559, 5.933, 23.409], [0.358, 0.685, 23.781], [5.703, 5.959, 19.588], [1.723, 4.184, 22.308], [2.836, 9.435, 22.022], [5.051, 6.814, 15.812], [5.558, 5.934, 21.824], [2.554, 10.161, 14.928], [9.46, 5.128, 18.386], [1.334, 4.209, 20.038], [8.416, 0.686, 23.836], [4.31, 9.435, 23.41], [6.973, 0.684, 22.31], [8.704, 8.511, 13.145], [0.172, 9.366, 19.606], [2.966, 4.532, 18.241], [6.869, 7.617, 20.215], [2.833, 2.435, 22.023], [2.837, 5.933, 22.022], [7.777, 3.749, 18.461], [5.606, 0.686, 23.783], [1.722, 0.684, 22.307], [1.267, 8.879, 15.95], [2.312, 5.684, 13.03], [8.085, 9.435, 22.028], [1.724, 7.684, 22.308], [9.147, 2.501, 19.217], [8.416, 7.682, 23.835], [0.357, 7.686, 23.78], [6.972, 4.184, 22.308], [6.684, 9.55, 17.864], [9.21, 1.07, 17.027], [0.558, 2.371, 19.606], [4.89, 1.911, 19.665], [1.283, 7.698, 14.221], [9.749, 6.684, 13.86], [7.96, 10.377, 15.743], [9.455, 2.256, 14.088], [4.478, 7.77, 19.526], [7.547, 9.16, 11.542], [6.93, 4.349, 20.214], [4.284, 6.025, 17.596], [3.046, 7.949, 16.494], [9.459, 0.063, 13.828], [10.42, 6.48, 11.836], [6.02, 2.63, 18.174], [7.55, 3.904, 14.778], [1.129, 3.487, 12.969], [7.473, 2.593, 11.041], [3.978, 7.459, 14.113], [2.293, 1.781, 16.631], [4.267, 9.921, 13.827], [2.773, 3.703, 16.328], [4.278, 10.492, 19.051], [8.137, 2.768, 16.642]]}, "structure_after_r2SCAN": {"cell_angstrom": [10.5, 10.5, 29.0], "elements": "Si O Si O O Si Si O Si O O O O Si O Si O O O O Si O Si O O Si Si Si O O O O Si O O Si O O O Si O O O Si O Si O O O O O O O Si Si O O O O O O O Si Si Si O Si O O Si O O O Hf O O O Hf Hf O Hf O O O O O O O O O O Hf O O O Hf O O O Hf O O O O O Hf O O O Hf O Hf O Hf Hf O Hf O O O O O Hf Hf O Hf Hf O O O Hf O Hf Hf O O Hf O O O Hf O Hf Hf Po O Dy O O O Po O O O Dy O O Dy O Dy O Po Po O O O", "tags": "0000110001101111111110100001111010101101010011010100110011100000000011001221112122121221222111111121221122212212212212111222111122122112212221111111111111111111111111", "positions_angstrom": [[4.75, 7.036, 8.511], [2.42, 5.132, 5.765], [0.911, 1.338, 6.03], [9.968, 1.146, 5.261], [9.873, 8.02, 15.87], [7.233, 5.515, 9.187], [4.015, 5.354, 6.142], [6.361, 6.863, 8.721], [9.177, 10.267, 5.694], [10.036, 7.585, 9.398], [4.418, 1.604, 13.888], [8.077, 5.046, 7.863], [3.852, 3.891, 12.678], [3.545, 1.026, 10.313], [6.898, 1.036, 9.696], [2.601, 7.189, 13.348], [2.267, 4.402, 10.591], [9.167, 4.497, 12.965], [7.981, 0.584, 12.162], [1.882, 8.867, 9.519], [1.491, 4.829, 9.207], [4.184, 5.686, 7.751], [3.098, 8.576, 10.556], [8.884, 2.545, 7.975], [4.571, 6.675, 5.354], [6.017, 2.934, 6.117], [1.333, 4.062, 6.358], [4.832, 2.624, 12.683], [2.674, 8.036, 11.991], [6.618, 4.226, 9.893], [3.685, 10.03, 10.937], [9.097, 10.41, 7.334], [10.142, 3.212, 12.892], [2.568, 8.235, 5.373], [1.969, 1.49, 10.376], [8.727, 3.839, 7.002], [0.49, 0.192, 12.174], [4.289, 0.961, 8.899], [7.56, 3.459, 5.913], [9.8, 6.265, 10.348], [10.188, 4.301, 6.365], [0.118, 0.286, 15.704], [1.618, 2.688, 5.524], [0.97, 7.788, 8.726], [1.812, 6.384, 8.829], [0.449, 1.168, 10.937], [4.386, 8.223, 7.45], [10.017, 2.532, 11.367], [6.209, 0.022, 7.369], [9.92, 0.695, 9.74], [0.701, 8.116, 7.191], [10.209, 9.089, 5.173], [10.4, 4.907, 9.587], [2.378, 4.331, 12.224], [6.171, 10.5, 5.739], [0.667, 1.459, 7.629], [8.193, 6.154, 10.36], [4.527, 1.896, 11.264], [4.157, 7.519, 9.935], [5.818, 1.536, 5.278], [7.659, 10.104, 5.163], [1.819, 3.884, 7.88], [4.148, 8.184, 5.828], [5.887, 1.155, 8.479], [1.2, 8.951, 5.887], [4.926, 4.071, 5.725], [9.696, 1.158, 8.219], [5.078, 9.391, 5.238], [5.928, 9.116, 12.559], [6.723, 9.461, 16.069], [1.77, 10.483, 5.899], [5.759, 2.565, 7.688], [5.291, 10.024, 15.532], [4.193, 2.487, 23.158], [0.193, 9.49, 21.57], [1.515, 6.17, 18.028], [8.625, 5.712, 15.393], [5.816, 9.387, 19.402], [6.859, 7.737, 22.056], [9.416, 10.708, 18.453], [4.196, 5.986, 23.157], [3.05, 0.738, 23.58], [6.728, 5.872, 17.654], [5.492, 7.735, 23.528], [0.325, 2.434, 17.187], [0.195, 5.989, 21.57], [5.444, 9.489, 21.572], [9.529, 7.776, 18.761], [0.24, 4.237, 23.525], [7.969, 2.487, 21.767], [7.972, 5.987, 21.765], [2.762, 7.804, 18.272], [4.079, 4.504, 19.569], [1.374, 9.305, 17.868], [5.743, 5.042, 15.016], [8.491, 6.919, 16.951], [2.596, 2.41, 18.305], [1.186, 0.674, 19.959], [8.3, 4.237, 23.578], [0.045, 6.139, 19.416], [5.441, 2.488, 21.571], [3.051, 7.738, 23.579], [6.397, 3.017, 12.767], [1.369, 7.764, 19.962], [0.19, 2.486, 21.567], [9.445, 2.486, 23.155], [3.049, 4.238, 23.583], [6.778, 7.835, 15.699], [5.491, 4.236, 23.527], [9.448, 9.486, 23.158], [6.51, 0.739, 19.962], [9.444, 5.986, 23.155], [0.243, 0.738, 23.527], [5.518, 6.02, 19.374], [1.608, 4.237, 22.054], [2.721, 9.488, 21.768], [5.052, 6.588, 15.754], [5.444, 5.986, 21.57], [2.492, 10.295, 14.862], [9.238, 5.324, 18.124], [1.175, 4.244, 19.721], [8.302, 0.739, 23.582], [4.195, 9.487, 23.157], [6.858, 0.737, 22.057], [8.708, 8.523, 12.938], [0.08, 9.458, 19.404], [2.759, 4.556, 18.142], [6.772, 7.63, 19.974], [2.718, 2.488, 21.769], [2.722, 5.986, 21.768], [7.614, 3.897, 18.178], [5.491, 0.739, 23.529], [1.608, 0.736, 22.053], [1.241, 8.988, 15.833], [2.167, 5.693, 13.032], [7.97, 9.488, 21.774], [1.61, 7.737, 22.054], [8.986, 2.698, 18.973], [8.301, 7.734, 23.582], [0.242, 7.738, 23.526], [6.857, 4.237, 22.054], [6.829, 9.346, 17.672], [9.132, 1.203, 16.794], [0.376, 2.387, 19.36], [4.785, 1.919, 19.389], [1.306, 7.763, 14.157], [9.784, 6.751, 13.75], [7.938, 10.434, 15.573], [9.507, 2.234, 14.011], [4.365, 7.843, 19.398], [7.503, 9.272, 11.446], [6.809, 4.453, 19.938], [4.11, 6.051, 17.548], [3.009, 8.059, 16.36], [9.492, 0.014, 13.719], [10.476, 6.518, 11.738], [5.882, 2.72, 17.946], [7.589, 3.938, 14.556], [1.261, 3.378, 12.96], [7.607, 2.623, 10.946], [4.024, 7.318, 14.118], [2.122, 2.008, 16.312], [4.22, 10.04, 13.812], [2.616, 3.936, 16.145], [4.297, 10.501, 18.663], [8.028, 2.869, 16.404]]}, "notes_on_the_results": {"known_limit": "Where our DFT code holds a lanthanide's 4f shell in the core, it uses pslibrary's PAW files with an added f projector. That projector was set by agreement with VASP, so a repeat in VASP isn't wholly independent. "}, "run_times": ["melt and quench of 2 cells with the learned potential PET-MAD, 64 runs (166 atoms): 2,064 to 7,037 s each on 4 vCPUs (AMD EPYC, Intel Xeon).", "r²SCAN relaxation in our DFT code, 128 runs (166 atoms): 518 to 2,985 s each on 16 vCPUs (AMD EPYC, Intel Xeon).", "HSE06 single point in our DFT code, 4 runs (166 atoms): 875 to 1,582 s each on 16 vCPUs (AMD EPYC, Intel Xeon)."]}